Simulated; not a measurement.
{"formula": "Co2CrS4", "space_group": "Imma", "property": "electronic permittivity and Born charges", "method": {"name": "HSE06 perturbation theory, with the ions held, on the structure from r²SCAN, in its magnetic order", "program": "dft", "known_error": "In our tests of HSE06 on 15 magnetic insulators, beside four in which it gave no value or didn't finish, the electronic permittivity was typically 6% from the measured one, and no crystal's mean error was much over 10%, except in two compounds of Eu, whose values were 20 and 51% too high."}, "notes": ["The indices and the reflectance, at normal incidence, hold well below the gap and above the vibrations, and the polarisability is by Clausius and Mossotti's relation. A single permittivity is a mean over directions, and the single index and the reflectance follow from the mean electronic permittivity. The principal indices are listed lowest first, and the birefringence is their spread.", "Tensors have x along a and y in the plane of a and b, and a Born tensor is that of the atom at its site's listed position, with a row for each direction of the field. An element's sites are numbered in the structure's order.", "The structure's stability wasn't tested in HSE06.", "The remaining notes are on the crystal's structure and ground state.", "r²SCAN's large moments can open a gap in a chalcogenide or pnictide of Fe, Co or Ni that is really a metal, as FeSe is, though a real gap may also be over twice as wide.", "r²SCAN can choose the wrong magnetic order, or give one to a crystal that really has none."], "caution": "Some of these results are doubtful; see the notes after them.", "values": {"electronic_permittivity": 9.65, "refractive_index": 3.11, "principal_refractive_indices": [3.055, 3.063, 3.201], "birefringence": 0.145, "reflectance_below_the_gap": 0.263, "electronic_polarisability_Å3_per_formula_unit": 20.2, "electronic_permittivity_tensor": [[9.34, 0, 0], [0, 10.2, 0], [0, 0, 9.38]], "born_charges_e": [{"site": "Co1", "mean": 1.13, "tensor": [[0.57, 0, 0], [0, 1.67, 0.18], [0, 0.17, 1.16]]}, {"site": "Co2", "mean": 1.81, "tensor": [[1.95, 0, 0], [0, 1.69, 0], [0, 0, 1.78]]}, {"site": "Cr", "mean": 2.41, "tensor": [[2.83, 0, 0.89], [0, 2.17, 0], [1.12, 0, 2.23]]}, {"site": "S1", "mean": -1.44, "tensor": [[-1.38, 0, 0], [0, -1.5, 0.09], [0, -0.03, -1.44]]}, {"site": "S2", "mean": -1.23, "tensor": [[-1.3, 0, 0.05], [0, -1.26, 0], [0.01, 0, -1.14]]}]}, "structure": {"cell": {"a": 6.831, "b": 6.86, "c": 9.707}, "sites": [["Co", "4a", 0, 0, 0], ["Co", "4e", 0, 0.25, 0.6251], ["Cr", "4c", 0.25, 0.25, 0.25], ["S", "8h", 0, 0.0123, 0.2355], ["S", "8i", 0.2231, 0.25, 1.0045]], "relaxed_in": "r²SCAN", "starting_structure": "a calculated one from the Alexandria database"}, "ground_state": {"method": "r²SCAN", "program": "dft", "energy_above_hull_meV_per_atom": 35, "magnetic_order": "antiferromagnetic"}, "notes_on_the_results": {"notes": ["Where the gap without exact exchange is narrow or closed, as it is here, HSE06's electronic permittivity can be far off."]}, "run_times": {"this_property": ["HSE06 single point (28 atoms, 24 k-points, spin-polarised): 2.5 min on 16 vCPUs (Intel Xeon).", "HSE06 DFPT permittivity and Born charges with their ground state (28 atoms, 24 k-points, further k-points of its own for the field's response, spin-polarised): 42 min on 32 vCPUs (Intel Xeon).", "Together these used 23 vCPU-hours."]}}